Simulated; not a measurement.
{"formula": "NaFe(TeO3)2", "space_group": "Pbca", "property": "relaxed structure and formation energy", "method": {"name": "r²SCAN+U (U = 2.5 eV on Fe)", "program": "our DFT code", "known_error": "On oxides and halides with a U in our tests, it missed measured formation enthalpies by 0.03 eV per atom and volumes by 1% on average. Its competing phases and elements may have used any of our builds. Put on one zero, their energies agreed within 0.13 meV per atom in nine of ten, but about one magnetic run in fifty ended in another state."}, "notes": ["A learned potential took the relaxation's first steps, and DFT finished it. No distortion of lower symmetry was looked for, except any that an order of spins or orbitals brings, so the crystal may be unstable against one.", "The values with spin–orbit coupling rest on a further run, with no atom moved and the spins started along c. All the others leave it out. In our tests on six compounds, our DFT code and VASP differed by 0.01 eV per atom on average in the coupling's effect on the formation energy.", "The hull is built from a list of measured and predicted phases of these elements, in the same method. Most of those were relaxed by a learned potential and then loosely by DFT, which in a few left the potential's cell as it was.", "The energies of the metals with a U, and of O₂, F₂ and Cl₂, each have a shift that is fitted to measured formation enthalpies.", "A label such as Te1 counts that element's sites, in the structure's order.", "The formation energy is relative to bcc Na, Fe's fitted energy, trigonal Te and O₂'s fitted energy.", "Our list of phases has no other structure of this formula, so none was compared.", "In our tests on oxides, the gap in r²SCAN with a U missed measured ones by 0.5 eV on average, and was about as often too wide as too narrow.", "r²SCAN+U can choose the wrong magnetic order, or give one to a crystal that really has none."], "values": {"formation_energy_eV_per_atom": -1.481, "energy_above_hull_meV_per_atom": 0, "band_gap_eV": 2.48, "gap_is_direct": false, "least_direct_gap_eV": 2.51, "density_g_per_cm3": 5.14, "volume_Å3_per_atom": 13.89, "magnetic_order": "antiferromagnetic", "kind_of_order_is_decided_in_this_method": true, "net_moment_μB_per_formula_unit": 0.0, "formation_energy_with_spin_orbit_eV_per_atom": -1.47, "band_gap_with_spin_orbit_eV": 2.46, "dimensions_of_bonding": 3, "is_polar": false, "nearest_neighbours_Å": {"Te–O": 1.86, "Fe–O": 1.95, "Na–O": 2.42}, "neighbours": {"Na": "8 O at 2.42 to 2.94 Å", "Fe": "6 O at 1.95 to 2.08 Å [FeO₆ octahedron, angles 81 to 102°]", "Te1 and Te2": "3 O at 1.86 to 1.92 Å [TeO₃ trigonal pyramid]", "O1": "1 Te at 1.91 Å, 2 Fe at 2.07 and 2.08 Å and 1 Na at 2.77 Å", "O2": "1 Te at 1.86 Å and 2 Na at 2.59 and 2.80 Å", "O3 and O6": "1 Te at 1.90 to 1.92 Å, 1 Fe at 2.04 Å (Te–O–Fe 128 to 131°) and 1 Na at 2.42 to 2.43 Å", "O4": "1 Te at 1.91 Å, 1 Fe at 1.95 Å (Te–O–Fe 117°) and 2 Na at 2.48 and 2.94 Å", "O5": "1 Te at 1.91 Å, 1 Fe at 1.97 Å (Te–O–Fe 139°) and 1 Na at 2.72 Å"}, "shortest_distances_of_other_pairs_Å": {"Fe–Fe": 3.12, "Na–Fe": 3.16, "Na–Na": 3.94}, "lowest_mixture_of_other_formulas": [{"formula": "Na2Te4O9", "space_group": "Pccn", "share_of_atoms": 0.75, "formation_energy_eV_per_atom": -1.395}, {"formula": "Fe2O3", "space_group": "R-3c", "share_of_atoms": 0.25, "formation_energy_eV_per_atom": -1.703, "structure_is_from": "the Materials Project"}], "energy_above_that_mixture_meV_per_atom": -9}, "measured": ["Measured at an unlisted temperature: a = 7.853 Å, b = 13.438 Å and c = 10.448 Å (Weil and Stöger, Acta Crystallographica E, 2007; COD 2217089). The relaxed volume is 0.8% larger. In the measured cell, the relaxed fractional coordinates put every atom within 0.04 Å of its measured place.", "Measured: volume 13.78 Å³/atom (293 K, diffraction)."], "structure": {"cell": {"a": 7.862, "b": 13.472, "c": 10.488}, "sites": [["Na", "8c", 0.167, 0.1397, 0.2415], ["Fe", "8c", 0.1956, 0.0204, 0.5001], ["Te", "8c", 0.0475, 0.0763, 0.7868], ["Te", "8c", 0.0813, 0.7338, 0.9925], ["O", "8c", 0.0021, 0.5117, 0.8707], ["O", "8c", 0.0682, 0.7333, 0.8156], ["O", "8c", 0.1247, 0.1642, 0.4683], ["O", "8c", 0.1302, 0.54, 0.3701], ["O", "8c", 0.1794, 0.5512, 0.658], ["O", "8c", 0.2361, 0.6281, 0.022]], "relaxed_in": "r²SCAN+U (U = 2.5 eV on Fe)", "before_relaxation": {"source": "a measured one from the Crystallography Open Database", "space_group": "Pbca", "cell": {"a": 7.853, "b": 13.438, "c": 10.448}, "sites": [["Na", "8c", 0.168, 0.1422, 0.2417], ["Fe", "8c", 0.1953, 0.0206, 0.5002], ["Te", "8c", 0.0465, 0.0755, 0.7871], ["Te", "8c", 0.0818, 0.7333, 0.9919], ["O", "8c", 0.0017, 0.5112, 0.8708], ["O", "8c", 0.0707, 0.7335, 0.8151], ["O", "8c", 0.1231, 0.1643, 0.4704], ["O", "8c", 0.1304, 0.5402, 0.3708], ["O", "8c", 0.179, 0.552, 0.6565], ["O", "8c", 0.2375, 0.6281, 0.0204]]}}, "notes_on_the_results": {"notes": ["Through its 8 O, Na shares faces with 1 Fe and 1 Te, edges with 2 Na and 1 Fe, and corners with 2 Fe and 5 Te. Through its 6 O, Fe shares a face with 1 Na, edges with 1 Na and 1 Fe, and corners with 2 Na and 6 Te. Through its 3 O, Te1 shares a face with 1 Na, and corners with 1 Na and 4 Fe. Through its 3 O, Te2 shares corners with 4 Na and 2 Fe.", "The relaxed crystal is itself among the listed phases, one from the Materials Project, and the Materials Project or the COD lists a sample in its space group.", "Occupations of the d shells' natural orbitals, out of 1 for each spin, with U = 2.5 eV on Fe: Fe, majority 1.00 × 3, 0.99 × 2 and minority 0.26, 0.23, 0.10, 0.09 × 2.", "The band gap is indirect, from Γ to the zone-boundary point k = (0.5, 0.5, 0). The least direct gap lies at Γ. Here k is in the reciprocal axes of the conventional cell."]}, "run_times": {"relaxation_and_ground_state": ["The learned potential PET-OMat, first guess at the structure, which DFT may not use (80 atoms): 12 s on 4 vCPUs (Intel Xeon).", "Our DFT code, r²SCAN+U single point, 20 runs (80 atoms): from 35 s (8 k-points, light settings) to 2.7 min (8 k-points, spin-polarised, light settings) on 4 vCPUs, summing to 28 min.", "Our DFT code, r²SCAN+U single point, 15 runs (spin-polarised): from 14 s (80 atoms, 8 k-points, light settings) to 5.2 min (80 atoms, 54 k-points) on 16 vCPUs, summing to 20 min.", "Our DFT code, r²SCAN+U single point (160 atoms, 4 k-points, spin-polarised, light settings): 5 s on one H100 GPU.", "Our DFT code, r²SCAN+U relaxation (80 atoms, 12 k-points, spin-polarised, 7 steps): 86 s on 16 vCPUs (Intel Xeon).", "Our DFT code, r²SCAN+U single point with band energies, 3 runs (80 atoms, spin-polarised): from 2.2 min (8 k-points, bands at 12 k-points) to 4.6 min (54 k-points, bands at 29 k-points) on 16 vCPUs (Intel Xeon), summing to 11 min.", "Our DFT code, r²SCAN+U+SOC single point with band energies (80 atoms, 8 k-points, bands at 12 k-points): 6.1 min on 16 vCPUs (Intel Xeon).", "Together these used 12 vCPU-hours and 5 s of an H100."]}}